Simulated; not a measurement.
{"formula": "K6O(AsO4)Cl", "space_group": "F-43m", "property": "electric field gradients and quadrupole couplings", "method": {"name": "r²SCAN", "program": "dft", "known_error": "In our tests on 74 crystals, 83 quadrupole couplings of various elements lay typically 10% from the measured ones, and within 25% four times in five, though small ones can be far off."}, "notes": ["The gradients are for atoms at rest. Vzz is the tensor's principal value of largest size. A coupling is the size of eQVzz/h, for the isotope's tabulated quadrupole moment Q (Stone, IAEA, INDC(NDS)-0833, 2021). A site's number counts its element's sites in the structure's order.", "The remaining notes are on the crystal's structure and ground state.", "The gap in r²SCAN is typically 20 to 30% too narrow, by our tests."], "values": {"sites": {"K": {"Vzz_1e21_V_per_m2": 4.72, "asymmetry": 0.24, "Vzz_axis": "along ⟨110⟩", "isotope": "39K", "quadrupole_coupling_size_MHz": 6.88, "highest_NQR_line_MHz": 3.47}, "As": {"Vzz_1e21_V_per_m2": 0.0}, "O1": {"Vzz_1e21_V_per_m2": 0.0}, "O2": {"Vzz_1e21_V_per_m2": 12.5, "asymmetry": 0.0, "isotope": "17O", "quadrupole_coupling_size_MHz": 7.74, "highest_NQR_line_MHz": 2.32}, "Cl": {"Vzz_1e21_V_per_m2": 0.0}}}, "structure": {"cell": {"a": 10.681}, "sites": [["K", "24f", 0.2375, 0, 0], ["As", "4c", 0.25, 0.25, 0.25], ["O", "4a", 0, 0, 0], ["O", "16e", 0.3419, 0.3419, 0.3419], ["Cl", "4d", 0.75, 0.75, 0.75]], "relaxed_in": "r²SCAN", "starting_structure": "a calculated one, made by putting other elements into a structure from the Materials Project or the Crystallography Open Database and relaxing it with the learned potential PET-OMat"}, "ground_state": {"method": "r²SCAN", "program": "dft", "energy_above_hull_meV_per_atom": 46, "magnetic_order": "none"}, "run_times": {"this_property": ["r²SCAN single point with electric field gradients (13 atoms, 5×5×5 k-mesh): 11 s on 4 vCPUs (Intel Xeon)."]}}